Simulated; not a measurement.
{"formula": "MgH2", "space_group": "P4_2/mnm", "property": "relaxed structure and ground state", "method": {"name": "vdW-DF-cx", "program": "VASP 6.6.1", "in_general": "The crystal is relaxed with density functional theory in VASP, a plane-wave PAW code, using vdW-DF-cx, a nonlocal van der Waals functional, with spin. DFT starts from a learned potential's guess (PET-MAD or PET-OMat) where that lies near the starting structure, and from the starting structure too where the guess goes far. A few collinear magnetic orders are tried wherever a moment survives, and the relaxation keeps the starting symmetry unless such an order lowers it. All this is at 0 K, for perfectly ordered crystals, without zero-point energy, spin–orbit coupling or a Hubbard U. VASP gives the energies, forces and stresses, and our own optimiser moves the atoms and the cell, with the stress corrected for the finite cutoff."}, "structure": {"cell": {"a": 4.51, "c": 3.024}, "sites": [["Mg", "2a", 0, 0, 0], ["H", "4f", 0.3042, 0.3042, 0]], "relaxed_in": "vdW-DF-cx", "starting_structure": "a measured one from the Crystallography Open Database", "before_relaxation": {"space_group": "P4_2/mnm", "cell": {"a": 4.517, "c": 3.021}, "sites": [["Mg", "2a", 0, 0, 0], ["H", "4f", 0.306, 0.306, 0]]}}, "values": {"volume_Å3_per_atom": 10.25, "density_g_per_cm3": 1.42, "formation_energy_eV_per_atom": -0.227, "band_gap_eV": 3.75, "least_direct_gap_eV": 4.62, "magnetic_order": "none"}, "measured": ["Measured at an unlisted temperature: a = 4.517 Å and c = 3.021 Å (Ellinger et al., Journal of the American Chemical Society 77, 2647, 1955; COD 4124639). The relaxed volume is 0.2% smaller. In the measured cell, the relaxed fractional coordinates put every atom within 0.02 Å of its measured place."], "notes_on_the_results": {"notes": ["Relaxed MgH₂: space group P4_2/mnm, 6 atoms in the primitive cell, 10.25 Å³ per atom, 1.42 g/cm³", "Neighbours: Mg has 6 H (2 at 1.94 and 4 at 1.96 Å) [MgH₆ octahedron, angles 79 to 101°]. H has 3 Mg (1 at 1.94 and 2 at 1.96 Å). The shortest Mg–Mg distance is 3.02 Å.", "Formation energy: −0.227 eV per atom, from hcp Mg (space group P6_3/mmc) and H₂ molecules.", "Magnetism: no moments survive from a start with parallel spins.", "Band gap (vdW-DF-cx): 3.75 eV, indirect, from a point near k = (0.16, 0.15, 0.05) to a point near k = (0.4, 0.4, 0.5). The least direct gap is 4.62 eV, at a point near k = (0.36, 0.36, 0.5). Here k is in the reciprocal axes of the conventional cell."]}, "run_times": {"this_calculation": ["VASP, vdW-DF-cx single point, 2 runs (6 atoms): 13 s (72 k-points, spin-polarised, light settings) and 14 s (300 k-points) on 16 vCPUs.", "The learned potential PET-OMat, finite-difference Hessian to precondition DFT's relaxation (6 atoms): 13 s on 4 vCPUs (Intel Xeon).", "VASP, vdW-DF-cx relaxation (6 atoms, 72 k-points, 3 steps): 21 s on 16 vCPUs (Intel Xeon).", "VASP, vdW-DF-cx single point with band energies (6 atoms, 144 k-points, bands at 151 k-points): 34 s on 16 vCPUs (AMD EPYC).", "Together these used 23 vCPU-minutes."]}}